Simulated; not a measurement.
{"formula": "YAgTe2", "space_group": "P-42_1m", "property": "point defect", "of": {"defect": "N on Te's site"}, "method": {"name": "r²SCAN+rVV10 supercell at one k-point, searched from several starting structures in PBEsol, corrected for its size, and set against HSE06's band edges", "program": "VASP 6.6.1, with our DFT code for the band edges and the permittivity, and pydefect 0.10.1 for the correction", "known_error": "Twenty-four acceptors' levels were 0.26 eV from measured ones on average, and mostly too deep; formation energies were 0.5 eV off for Schottky and Frenkel pairs, nearly all in halides, and a like calculation of neutral oxygen vacancies was 0.8 eV off."}, "notes": ["Charges from +1 to −1 were calculated, in a supercell of 48 atoms whose images lie 10.1 Å apart. There, at one mean-value k-point, away from Γ, VASP relaxed ten defect structures with PBEsol, and then, with r²SCAN+rVV10, the best at each charge that the defect held. A relaxation stops, often at its first step in the second functional, once it is predicted to gain under 4 meV more in the first or 8 meV in the second, and that gain is counted. One that runs out of steps may have up to 50 meV left. The size correction (after Kumagai and Oba) uses a static permittivity of 16.3 to 17.8 by axis.", "N₂ is taken as no richer than at 1000 K and 1 bar, and all else is at 0 K.", "Only the nearest neighbours are listed, so longer bonds may be left out.", "The remaining notes are on the crystal's structure and ground state.", "r²SCAN+rVV10 puts Cu's and Ag's filled d levels too high, so such a compound's gap is typically 0.6 to 1.1 eV too narrow, and can close."], "caution": "Some of these results are doubtful; see the notes after them.", "values": {"host_band_gap_eV": 1.45, "stable_charges": [0, -1], "transition_levels": [{"charges": "0/-1", "above_valence_band_eV": 0.02, "below_conduction_band_eV": 1.43, "kind": "shallow acceptor"}], "formation_energy_with_fermi_level_at_valence_band_top_eV": {"0": 2.47, "-1": 2.49}, "formation_energy_with_fermi_level_in_mid_gap_eV": 1.77, "growth_for_these_energies": {"favours_the_defect": "most", "chemical_potentials_from_elements_at_0_K_eV": {"N": -1.03, "Te": -0.24}, "in_equilibrium_with": ["elemental Ag", "N₂ gas at 1000 K and 1 bar", "solid Ag₂Te from the Materials Project"]}}, "structure": {"cell": {"a": 7.114, "c": 4.633}, "sites": [["Ag", "2a", 0, 0, 0], ["Y", "2c", 0, 0.5, 0.2001], ["Te", "4e", 0.2026, 0.7026, 0.7129]], "relaxed_in": "r²SCAN+rVV10", "starting_structure": "a calculated one from the Materials Project"}, "ground_state": {"method": "r²SCAN+rVV10", "program": "our DFT code", "energy_above_hull_meV_per_atom": 2, "magnetic_order": "none"}, "notes_on_the_results": {"notes": ["Aligned by the mean electrostatic potential, HSE06's valence-band top lies 0.23 eV below r²SCAN+rVV10's, and its conduction-band bottom 0.15 eV above r²SCAN+rVV10's, whose gap is 1.06 eV with the supercell's settings. These values leave out spin–orbit coupling, which narrows the ground state's gap by 0.03 eV. Unless it is said below, a deep level stays put while those edges move, so its depth changes by that edge's shift.", "The level (0/−1) is shallow: no deeper state of its hole was found by a search that began in PBEsol, and a hydrogen-like model with a calculated band mass of 0.42 free-electron masses binds it by roughly 0.019 eV.", "At a charge of −1, it has 3 Y at 2.14 to 2.19 Å, where Te had 2 Ag at 2.88 Å and 3 Y at 3.02 to 3.13 Å (of which 2 Ag are now 3.11 to 3.48 Å away), and lies 0.3 Å off the site, and 2 Y atoms have moved 1.0 to 1.1 Å towards the defect's site.", "These energies put the crystal 2 meV per atom above its competing phases of other formulas, which is within the functional's error, so it is taken as level with them, which narrows the chemical potentials' range or fixes them.", "With the Fermi level at the valence-band top, the formation energy is 4.11 eV at a charge of +1. By these runs that charge is never stable, and in a larger cell the defect may not keep it.", "The remaining notes are on the crystal's structure and ground state.", "Only estimates put some other structures of this formula higher, so one may still be lower. They rest on stored DFT results in our DFT code's r²SCAN, shifted by a fit to the scale of our DFT code's r²SCAN+rVV10. Only the shift depends on structures that a learned potential relaxed."]}, "run_times": {"this_property": ["Our DFT code, r²SCAN single point, 2 runs (8 atoms): 10 s (48 k-points) and 25 s (160 k-points) on 4 vCPUs.", "Our DFT code, r²SCAN single point with band energies, 5 runs (8 atoms): from 9 s (48 k-points, bands at 6 k-points) to 16 s (48 k-points, bands at 46 k-points) on 4 vCPUs, summing to 64 s.", "Our DFT code, HSE06 single point with band energies (8 atoms, 64 k-points, bands at 2 k-points): 65 s on 16 vCPUs (AMD EPYC).", "Our DFT code, r²SCAN DFPT Γ-point phonons, permittivity and Born charges with their ground state (8 atoms, 90 k-points, further k-points of its own for the field's response): 65 s on 16 vCPUs (AMD EPYC).", "pydefect, finite-size charge corrections, 9 runs: 2 s each on 4 vCPUs, summing to 18 s.", "Its runs, timed or not, include those on the perfect crystal, and any on an element, but not those behind its hull of competing phases."]}}